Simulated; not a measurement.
{"reaction": "SnH3(NHtBu) → SnH3 + NHtBu", "what": "Loss of NHtBu from (tert-butylamido)trihydridotin as a radical, in the gas", "ligands": {"NHtBu": "tert-butylamido"}, "about": "Each species is calculated as one uncharged molecule in vacuum, in its lowest form found, whatever its form in a real solid, liquid or vapour. Molecules are chosen to fill series, and some have never been made.", "series": ["Loss of NHtBu from MH3(NHtBu) as a radical, in the gas", "Loss of X from SnH3X as a radical, in the gas", "Loss of NHtBu from Sn(NHtBu)Z3 as a radical, in the gas"], "method": {"program": "The DFT code, in Gaussian basis sets, with all electrons and scalar relativity (X2C).", "structures": "Shapes, conformers and spins were searched with the learned potential OrbMol-v2. The lowest few of each spin were then relaxed in PBE0-D3(BJ), which also gave the harmonic vibrations. That used x2c-TZVPPall on C and H, and the energies' basis on other atoms.", "energies": "Single points on those structures, each with a search for lower electronic states, in x2c-TZVPPall (quadruple zeta from K on) with added diffuse functions, and with no counterpoise correction. Open shells are unrestricted, and so is a singlet where that lowers it. Each species has the spin that is lowest in ωB97M-V, which is the main method. ωB97M(2) is a double hybrid.", "CCSD(T)": "On restricted Hartree–Fock orbitals, in x2c-TZVPPall, plus MP2's change on going to x2c-QZVPPall with added diffuse functions. Hf to Hg instead have cc-pwCVTZ-PP and cc-pwCVQZ-PP, with core potentials. The valence is correlated, with any shells just under it, and the rest is frozen. It isn't extrapolated to a complete basis.", "thermal_terms": "An ideal gas at 1 bar, of rigid rotors with PBE0-D3(BJ)'s unscaled harmonic vibrations. The entropy of modes under about 100 cm⁻¹ is damped by Grimme's formula. Only one conformer counts, so entropies and free energies of floppy molecules are rough. All the methods share these terms, and the spin–orbit shift.", "charges_and_bond_orders": "Intrinsic charges and spin populations come from the DFT code's own form of intrinsic atomic orbitals, and bond orders are Wiberg–Mayer indices in similar orbitals.", "spin_orbit_coupling": "Its shift is that of self-consistent two-component PBE0, in a triple-zeta basis with spin–orbit core potentials on heavy atoms. A light degenerate radical has its first-order lowering instead, and a free F, Cl or Br atom has its hydride's shift plus that lowering (an atom's from the DFT code's built-in PBE atom)."}, "check_against_measurements": "This reaction counts as unchecked, as the check had too few cases like it. On 36 measured main-group bond enthalpies (nearly all to H, halogens or alkyls, and none of them to Ga or In), ωB97M-V is off by a mean of 10 kJ/mol (3.1%), and passes the marks that were set beforehand.", "check_of_the_search": "Of 139 random reactions that were searched again, with 2.5 times the effort and other random starts, 0 of 263 species and 2 of 32 saddles came out over 4 kJ/mol lower. The largest fall in a barrier was 41 kJ/mol (13%). The reaction enthalpies moved by a mean of 0.1 kJ/mol (0.04%). That leaves out 1 whose repeat hadn't ended.", "products_less_reactants": {"enthalpy_at_298_K_kJ_per_mol": {"ωB97M-V": 282.3, "PBE0-D3(BJ)": 270.3, "r²SCAN-D4": 257.4, "ωB97M(2)": 290.4, "CCSD(T)": 287.6}, "agreement": "The 5 values agree on its sign. They span 33 kJ/mol, or 12% of ωB97M-V's.", "its_parts_kJ_per_mol": {"ωB97M-V electronic energy": 295.7, "spin–orbit shift": -0.4, "PBE0-D3(BJ) zero-point energy": -16.6, "heating to 298 K": 3.6}, "PBE0-D3(BJ)_entropy_at_298_K_J_per_mol_K": 170, "ωB97M-V_Gibbs_energy_at_1_bar_kJ_per_mol": {"298 K": 232, "500 K": 196, "700 K": 161}, "D3(BJ)_dispersion's_part_of_PBE0's_value_kJ_per_mol": 12.5}, "the_broken_bond_in_PBE0-D3(BJ)": {"ligand": "NHtBu", "distances_Å": {"Sn–N": 2.032}, "bond_order": 0.86, "relaxed_force_constant_N_per_m": 262, "ligand's_intrinsic_charge_e": -0.35, "ligand's_Bader_charge_e": -0.53, "electronic_energy_to_part_the_unrelaxed_fragments_kJ_per_mol": 287, "their_relaxation_afterwards_kJ_per_mol": {"the rest": 0, "the ligand": -4}}, "ceilings_on_the_rate": {"method": "A rough ceiling, as no path was searched: the equilibrium constant, times the rate at which the two products would rejoin if every collision of hard spheres 5 Å across did so, and at most kT/h. A barrier to rejoining, a change of spin or the need to line up makes the real rate lower, perhaps by powers of ten. It's the forward rate alone, in the high-pressure limit, so a small molecule at a reactor's pressure can be far slower, and a surface far faster. The rates aren't checked against measurements, and an error of 10 kJ/mol changes one 8-fold at 300 °C. The methods share their entropies, whose error can be tenfold too, and isn't in the spread.", "200 °C": {"log10_of_the_rate_per_s": {"ωB97M-V": -12.4, "PBE0-D3(BJ)": -11.1, "r²SCAN-D4": -9.7, "ωB97M(2)": -13.3, "CCSD(T)": -13.0}, "spread_across_methods_in_powers_of_ten": 3.6, "in_ωB97M-V": {"set_by": "the products' parting", "ΔH_kJ_per_mol": 281, "log10_of_the_prefactor_of_exp(−ΔH/RT)_per_s": 18.6}}, "300 °C": {"log10_of_the_rate_per_s": {"ωB97M-V": -7.0, "PBE0-D3(BJ)": -5.9, "r²SCAN-D4": -4.7, "ωB97M(2)": -7.7, "CCSD(T)": -7.5}, "spread_across_methods_in_powers_of_ten": 3.0, "in_ωB97M-V": {"set_by": "the products' parting", "ΔH_kJ_per_mol": 280, "log10_of_the_prefactor_of_exp(−ΔH/RT)_per_s": 18.6}}, "400 °C": {"log10_of_the_rate_per_s": {"ωB97M-V": -3.2, "PBE0-D3(BJ)": -2.3, "r²SCAN-D4": -1.3, "ωB97M(2)": -3.8, "CCSD(T)": -3.6}, "spread_across_methods_in_powers_of_ten": 2.6, "in_ωB97M-V": {"set_by": "the products' parting", "ΔH_kJ_per_mol": 279, "log10_of_the_prefactor_of_exp(−ΔH/RT)_per_s": 18.5}}}, "species": [{"species": "SnH3(NHtBu)", "name": "(tert-butylamido)trihydridotin", "formula": "C4H13NSn", "spin": "singlet", "starts_relaxed": {"by the learned potential": 24, "by DFT, until clearly higher": 1}, "in_PBE0-D3(BJ)": {"bonds_to_the_centre": [{"ligand": "H", "count": 2, "distances_Å": {"Sn–H": 1.708}, "bond_order": 0.95, "relaxed_force_constant_N_per_m": 220, "ligand's_intrinsic_charge_e": -0.14}, {"ligand": "H", "count": 1, "distances_Å": {"Sn–H": 1.719}, "bond_order": 0.9, "relaxed_force_constant_N_per_m": 208, "ligand's_intrinsic_charge_e": -0.17}, {"ligand": "NHtBu", "count": 1, "distances_Å": {"Sn–N": 2.032}, "bond_order": 0.86, "relaxed_force_constant_N_per_m": 262, "ligand's_intrinsic_charge_e": -0.35}], "angles_degrees": {"H–Sn–H": [109, 111], "H–Sn–N": [104, 108, 113]}, "centre's_charge_e": {"intrinsic": 0.81, "Bader": 1.59}, "dipole_moment_D": 0.76, "highest_filled_level_eV": -6.46, "orbital_gap_eV": 6.14, "zero_point_energy_kJ_per_mol": 414.7, "entropy_at_298_K_J_per_mol_K": 401, "strongest_harmonic_infrared_bands_[cm⁻¹,km/mol]": [[680, 120], [698, 138], [1255, 105], [1896, 167], [1945, 285]], "atoms_Å": "Sn 0.000 0.000 0.000; H -1.150 -0.958 0.823; H 1.593 -0.546 0.340; H -0.256 -0.035 -1.688; C 1.781 2.813 1.522; C 0.620 2.972 0.539; C 1.156 2.990 -0.886; C -0.108 4.284 0.822; N -0.357 1.889 0.657; H 2.314 1.876 1.344; H 2.498 3.633 1.431; H 1.411 2.802 2.550; H 1.727 2.083 -1.109; H 1.828 3.837 -1.034; H 0.336 3.066 -1.603; H -0.927 4.421 0.115; H 0.571 5.136 0.746; H -0.527 4.279 1.831; H -0.760 1.880 1.586"}}, {"species": "SnH3", "name": "tin trihydride", "formula": "H3Sn", "spin": "doublet", "⟨S²⟩_in_ωB97M-V": 0.751, "starts_relaxed": {"by the learned potential": 16, "by DFT, until clearly higher": 3}, "in_PBE0-D3(BJ)": {"bonds_to_the_centre": [{"ligand": "H", "count": 3, "distances_Å": {"Sn–H": 1.716}, "bond_order": 0.96, "relaxed_force_constant_N_per_m": 209, "ligand's_intrinsic_charge_e": -0.13}], "angles_degrees": {"H–Sn–H": [110]}, "centre's_charge_e": {"intrinsic": 0.38, "Bader": 1.01}, "centre's_intrinsic_spin_population": 0.93, "dipole_moment_D": 0.27, "highest_filled_level_eV": -6.13, "orbital_gap_eV": 3.09, "zero_point_energy_kJ_per_mol": 46.1, "entropy_at_298_K_J_per_mol_K": 240, "strongest_harmonic_infrared_bands_[cm⁻¹,km/mol]": [[632, 93], [697, 132], [1870, 29], [1907, 440]], "atoms_Å": "Sn 0.000 0.000 0.000; H 1.246 -0.914 -0.747; H 0.474 1.646 0.113; H -0.314 -0.622 1.568"}}, {"species": "NHtBu", "name": "tert-butylaminyl radical", "formula": "C4H10N", "smiles": "CC(C)(C)[NH]", "spin": "doublet", "⟨S²⟩_in_ωB97M-V": 0.754}], "run_times": ["search over shapes, conformers and spins, with the learned potential OrbMol-v2, 3 runs (4 to 19 atoms): 18 to 121 s each on 4 vCPUs (AMD EPYC).", "PBE0-D3(BJ) relaxations and vibrations, in the DFT code (19 atoms): 193 s on 8 vCPUs (AMD EPYC).", "single points in four functionals, with PBE0's charges and bond orders, in the DFT code (19 atoms): 119 s on 8 vCPUs (AMD EPYC).", "PBE0-D3(BJ) relaxations and vibrations, in the DFT code, 2 runs (4 to 15 atoms): 40 to 48 s each on 4 vCPUs (AMD EPYC).", "single points in four functionals, with PBE0's charges and bond orders, in the DFT code, 2 runs (4 to 15 atoms): 15 to 65 s each on 4 vCPUs (AMD EPYC).", "PBE0 single points without and with spin–orbit coupling, in the DFT code (19 atoms): 16 s on 8 vCPUs (AMD EPYC).", "CCSD(T) in a triple-zeta basis, and MP2 in a quadruple-zeta one, in the DFT code, 2 runs (15 to 19 atoms): 133 to 266 s each on 16 vCPUs (AMD EPYC).", "PBE0 single points without and with spin–orbit coupling, in the DFT code, 2 runs (4 to 15 atoms): 5 to 109 s each on 4 vCPUs (AMD EPYC).", "CCSD(T) in a triple-zeta basis, and MP2 in a quadruple-zeta one, in the DFT code (4 atoms): 10 s on 4 vCPUs (AMD EPYC).", "PBE0-D3(BJ) single points of the two unrelaxed fragments, in the DFT code (15 atoms): 8 s on 4 vCPUs (AMD EPYC)."]}